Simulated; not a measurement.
{"formula": "MnSn2(BO3)2", "space_group": "C2/m", "property": "lattice thermal conductivity", "of": {"temperature_K": 600}, "method": {"name": "the phonons' Boltzmann equation with three-phonon, four-phonon and isotope scattering but none by spins, and wave-like tunnelling between branches, on forces from r²SCAN+U+rVV10", "program": "The DFT code, phono3py 4.13 and FourPhonon 1.3, with our own scripts for the force constants", "known_error": "In our test of r²SCAN+rVV10 near 300 K on 14 crystals of layers or chains, and none of molecules, it was typically a factor of 1.4 from the measured value, and mostly too high. None of those was a metal or a magnet, or held hydrogen."}, "notes": ["The crystal is taken as perfectly ordered, and any mixing of its elements on one kind of site, as in a solid solution, would usually lower the conductivity, and greatly if their masses differ widely.", "The conductivity is a mean over directions, for the perfect lattice as it is at 0 K, whether or not that survives to this temperature.", "The force constants were fitted to the forces in 64 randomly displaced supercells, with Born charges found by perturbation theory with PBEsol+U, on the crystal as relaxed in that, with a U of 3.9 eV on Mn.", "The strongest bonds set the cubic forces' share, which says little of a loosely held atom.", "The carriers' medians are weighted by the heat that each mode carries, and that of the free path needn't be the product of the other two. These medians follow whichever modes still carry the heat, so more scattering can raise them.", "Branches are counted from the lowest at each wavevector.", "The phonons' mesh has 630 wavevectors, and a listed mode's share of the heat is that of all its equivalent wavevectors together. The modes nearest Γ also stand for the longer waves that the mesh misses, so their shares, and those of the lowest frequencies, depend on the mesh.", "Tunnelling between branches is in the conductivity, and is left out of the shares of the heat and of the medians.", "An element's sites are numbered in the order in which the structure lists them.", "The heat capacity and the diffusivity too are the vibrations' alone.", "Wavevectors q are in the reciprocal axes of the conventional cell.", "The values leave out spin–orbit coupling.", "The remaining notes are on the crystal's structure and ground state.", "In our tests on oxides of divalent Mn or Ni, the gap in r²SCAN with a U was mostly too narrow, by up to 1.8 eV.", "r²SCAN+U+rVV10 can choose the wrong magnetic order, or give one to a crystal that really has none."], "caution": "Some of these results are doubtful; see the notes after them.", "structure": {"cell": {"a": 8.235, "b": 5.677, "c": 6.223, "beta": 96.29}, "sites": [["Mn", "2a", 0, 0, 0], ["Sn", "4i", 0.2966, 0, 0.6755], ["B", "4i", 0.4001, 0, 0.156], ["O", "4i", 0.2617, 0, 0.0133], ["O", "8j", -0.0186, 0.2952, 0.2271]], "relaxed_in": "r²SCAN+U+rVV10 (U = 1.7 eV on Mn)", "starting_structure": "a calculated one from the Alexandria database"}, "values": {"conductivity_W_per_m_K": 1.7, "conductivity_by_axis_W_per_m_K": {"a": null, "b": 2.2, "c": null}, "isotopically_pure_conductivity_W_per_m_K": 1.7, "conductivity_in_100_nm_grains_W_per_m_K": 1.5, "frequency_below_which_heat_is_carried_in_100_nm_grains_cm-1": {"50%": 47, "90%": 194}, "percent_of_heat_by_the_lowest_three_branches_in_100_nm_grains": 74, "lattice_thermal_diffusivity_mm2_per_s": 0.63, "isochoric_heat_capacity_MJ_per_m3_K": 2.75, "heat_carriers": {"median_free_path_nm": 11, "median_speed_km_per_s": 1.9, "median_lifetime_ps": 5.4, "percent_of_heat_capacity_that_carries_half_the_heat": 1.0}, "frequency_below_which_heat_is_carried_cm-1": {"50%": 44, "90%": 179}, "percent_of_heat_by_frequency_cm-1": {"0 to 25": 17, "25 to 50": 43, "50 to 75": 18, "75 to 100": 5, "100 to 125": 0, "125 to 150": 2, "150 to 175": 3, "175 to 200": 3, "200 to 225": 2, "225 to 250": 1, "over 250": 5}, "percent_of_heat_by_branch": {"1": 22, "2": 28, "3": 27, "4": 3, "5": 3, "6": 1, "7 to 33": 15}, "modes_that_carry_the_most_heat": [{"branch": 3, "at": "q = (0, 1/9, 1/7)", "equivalent_wavevectors": 4, "frequency_cm-1": 35, "speed_km_per_s": 4.2, "lifetime_ps": 10, "percent_of_heat": 3.7}, {"branch": 3, "at": "q = (0, 1/9, 0)", "equivalent_wavevectors": 2, "frequency_cm-1": 33, "speed_km_per_s": 4.6, "lifetime_ps": 14, "percent_of_heat": 3.0}, {"branch": 3, "at": "q = (1/5, 1/9, 0)", "equivalent_wavevectors": 4, "frequency_cm-1": 43, "speed_km_per_s": 3.9, "lifetime_ps": 8.8, "percent_of_heat": 2.8}, {"branch": 3, "at": "q = (1/5, 0, 0)", "equivalent_wavevectors": 2, "frequency_cm-1": 34, "speed_km_per_s": 4.1, "lifetime_ps": 9.3, "percent_of_heat": 2.2}, {"branch": 2, "at": "q = (1/5, 0, 0)", "equivalent_wavevectors": 2, "frequency_cm-1": 18, "speed_km_per_s": 2.3, "lifetime_ps": 25, "percent_of_heat": 1.8}, {"branch": 3, "at": "q = (1/5, 1/9, −1/7)", "equivalent_wavevectors": 4, "frequency_cm-1": 45, "speed_km_per_s": 3.5, "lifetime_ps": 7.3, "percent_of_heat": 1.8}, {"branch": 2, "at": "q = (0, 1/9, 0)", "equivalent_wavevectors": 2, "frequency_cm-1": 15, "speed_km_per_s": 2.2, "lifetime_ps": 35, "percent_of_heat": 1.8}, {"branch": 3, "at": "q = (1/5, 1/9, 1/7)", "equivalent_wavevectors": 4, "frequency_cm-1": 46, "speed_km_per_s": 3.5, "lifetime_ps": 7.1, "percent_of_heat": 1.6}], "heat_capacity_weighted_anharmonic_linewidth_percent_of_frequency": 6.0, "cubic_forces_at_classical_thermal_displacements_percent_of_harmonic": 21, "four_phonon_percent_of_heat_carrying_phonons_scattering": 15, "tunnelling_percent_of_conductivity": 19}, "ground_state": {"method": "r²SCAN+U+rVV10", "program": "dft", "energy_above_hull_meV_per_atom": 156, "magnetic_order": "antiferromagnetic"}, "notes_on_the_results": {"notes": ["The lowest value by direction isn't settled, since much of it is tunnelling between modes, which this method overestimates across weakly bound layers or chains. So only the highest counts as a value.", "The forces are those of the antiferromagnetic state that was calculated, at 0 K. Its spins then have less symmetry than the crystal, so the fit averages the force constants over their domains, and misses the harmonic forces by 0.9%. Heat that the spins carry is left out, and so is their scattering of phonons. That scattering would lower the lattice's part, above all where the spins are disordered. In our test at 300 K, MnF₂, MnO and MnTe, and NiO and Fe₂O₃ with a U, came out at 0.7 to 1.4 times their measured conductivities, but Cr₂O₃ at 3.4 times.", "The conductivity would be 15% higher without four-phonon scattering, and 1% lower in the relaxation-time approximation.", "Our own correction for the longest sound waves, which phono3py's mesh samples poorly, gives 11% of the conductivity.", "The grains' walls are taken to scatter every phonon. The conductivity in grains includes 0.33 W/(m K) of tunnelling, which was calculated again with the walls' scattering added to the modes' widths.", "Tunnelling isn't calculated again for the mean values without four-phonon scattering and with one isotope of each element, but is held at 0.33 W/(m K).", "By the fitted force constants, the lowest optical mode at Γ is 79 cm⁻¹, with 89% of its kinetic energy on Sn; and the lowest mode of the waves that double the cell, at q = (0, 0, 1/2), is 32 cm⁻¹, moving the atoms mostly along b, with 49% of its kinetic energy on Sn, 28% on O (17% on O2 and 11% on O1) and 16% on Mn. Under 40 cm⁻¹ the fit can be off by tens of cm⁻¹, and can hide a weak instability. A mode can be low because its atoms are heavy, so these shares needn't show which atom is held most loosely.", "At 600 K its phonons are strongly damped. Heat then also shifts their frequencies, which is left out, and can change the value by a third or more.", "A separate calculation of its harmonic spectrum, by frozen waves, found no imaginary mode at its own wavevectors.", "The remaining notes are on the crystal's structure and ground state.", "The crystal's relaxation moved far from the starting structure."]}, "run_times": {"this_property": ["Drawing of randomly displaced supercells: 2 s on 4 vCPUs (AMD EPYC).", "r²SCAN+U+rVV10 single point, 68 runs (spin-polarised): from 14 s (66 atoms, 2×2×2 k-mesh) to 1.8 min (110 atoms, 12 k-points) on 16 vCPUs, summing to 41 min.", "PBEsol+U single point (22 atoms, 40 k-points, spin-polarised): 15 s on 4 vCPUs (Intel Xeon).", "PBEsol+U relaxation, 2 runs (22 atoms, spin-polarised): 18 s (40 k-points, 10 steps) and 22 s (140 k-points, 2 steps) on 16 vCPUs (AMD EPYC).", "PBEsol+U single point with band energies, 3 runs (22 atoms, 140 k-points, spin-polarised): from 21 s (bands at 38 k-points) to 34 s (bands at 151 k-points) on 16 vCPUs, summing to 80 s.", "PBEsol+U DFPT permittivity and Born charges with their ground state (22 atoms, 60 k-points, further k-points of its own for the field's response, spin-polarised): 86 s on 16 vCPUs (AMD EPYC).", "phono3py and FourPhonon, phonon Boltzmann transport with three-phonon scattering and randomly sampled four-phonon processes, after a fit of force constants to given forces (11 atoms, 630 three-phonon q-points): 4.0 min on 16 vCPUs (AMD EPYC).", "Together these used 13 vCPU-hours."]}}